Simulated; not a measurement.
{"formula": "Zn3Mn2Ta4O16", "space_group": "P1", "property": "Bader charges", "method": {"name": "r²SCAN+U (U = 1.7 eV on Mn), with Bader's analysis of the density", "program": "our DFT code", "known_error": "In our tests on over 100 crystals, our DFT code's and VASP's mean charges of an element differed by 0.01 e in the median, and by about 0.3 e at most, in perchlorates, where our DFT code's match a calculation with all the electrons."}, "notes": ["Sites are numbered by element in the order of the structure's list, and are given only where an element's atoms differ by 0.05 e or more.", "A Bader charge is not an oxidation state: in a salt it's usually smaller, and in an alloy it also counts how the atoms share the space.", "Our own script averages the atoms' charges, and gives any maximum of the density on a bond between two like atoms of a non-metal or metalloid to those atoms.", "The values leave out spin–orbit coupling.", "The remaining notes are on the crystal's structure and ground state.", "In our tests on oxides, the gap in r²SCAN with a U missed measured ones by 0.5 eV on average, and was about as often too wide as too narrow.", "r²SCAN+U can choose the wrong magnetic order, or give one to a crystal that really has none."], "structure": {"cell": {"a": 5.135, "b": 5.849, "c": 9.934, "alpha": 75.11, "beta": 89.55, "gamma": 87.63}, "sites": [["Zn", "1a", 0, 0, 0], ["Zn", "1a", 0.0468, 0.4444, 0.1183], ["Zn", "1a", 0.533, 0.1056, 0.1268], ["Mn", "1a", 0.0166, 0.2136, 0.5681], ["Mn", "1a", 0.5069, 0.9152, 0.5715], ["Ta", "1a", 0.0221, 0.8408, 0.3387], ["Ta", "1a", 0.5081, 0.2884, 0.8047], ["Ta", "1a", 0.5277, 0.5176, 0.3281], ["Ta", "1a", 0.9879, 0.6087, 0.8028], ["O", "1a", 0.1046, 0.717, 0.9543], ["O", "1a", 0.184, 0.2836, 0.9191], ["O", "1a", 0.1846, 0.0058, 0.4604], ["O", "1a", 0.2023, 0.5327, 0.4342], ["O", "1a", 0.3193, 0.599, 0.7025], ["O", "1a", 0.3373, 0.8338, 0.2211], ["O", "1a", 0.339, 0.1221, 0.6753], ["O", "1a", 0.3972, 0.3601, 0.2027], ["O", "1a", 0.6274, 0.0283, 0.9502], ["O", "1a", 0.6835, 0.4853, 0.9075], ["O", "1a", 0.6868, 0.7713, 0.4363], ["O", "1a", 0.7097, 0.2631, 0.4541], ["O", "1a", 0.8182, 0.876, 0.6799], ["O", "1a", 0.8415, 0.3635, 0.6955], ["O", "1a", 0.8445, 0.6372, 0.2244], ["O", "1a", 0.9106, 0.1128, 0.1823]], "relaxed_in": "r²SCAN+U (U = 1.7 eV on Mn)", "starting_structure": "a calculated one from the Materials Project"}, "values": {"mean_charges_e": {"Zn": 1.38, "Mn": 1.89, "Ta": 3.01, "O": -1.25}, "charges_of_unlike_sites_e": {"O1": -1.21, "O2": -1.31, "O3": -1.22, "O4": -1.26, "O5": -1.28, "O6": -1.28, "O7": -1.22, "O8": -1.22, "O9": -1.21, "O10": -1.21, "O11": -1.27, "O12": -1.22, "O13": -1.23, "O14": -1.27, "O15": -1.28, "O16": -1.28}, "mean_basin_volumes_Å3": {"Zn": 9.6, "Mn": 8.2, "Ta": 9.2, "O": 12.9}}, "ground_state": {"method": "r²SCAN+U", "program": "our DFT code", "energy_above_hull_meV_per_atom": 53, "magnetic_order": "ferrimagnetic"}, "notes_on_the_results": {"notes": ["The remaining notes are on the crystal's structure and ground state.", "Its opposed Mn moments are equal, as in an antiferromagnet, and it counts as ferrimagnetic only because no symmetry relates their sites."]}, "run_times": {"this_property": ["Our DFT code, r²SCAN+U single point with Bader charges (25 atoms, 160 k-points, spin-polarised): 1.8 min on 16 vCPUs (AMD EPYC)."]}}